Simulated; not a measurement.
{"formula": "Ba2Zn2P3", "space_group": "C2/m", "property": "lattice thermal conductivity", "of": {"temperature_K": 300}, "method": {"name": "the phonons' Boltzmann equation with three-phonon, four-phonon and isotope scattering, and wave-like tunnelling between branches, on forces from r²SCAN+rVV10", "program": "The DFT code, phono3py 4.13 and FourPhonon 1.3, with our own scripts for the force constants", "known_error": "In our test of r²SCAN near 300 K on 7 crystals with such strongly damped phonons, it was typically a factor of 1.4 from the measured value, and mostly too low."}, "notes": ["The crystal is taken as perfectly ordered, and any mixing of its elements on one kind of site, as in a solid solution, would usually lower the conductivity, and greatly if their masses differ widely.", "The conductivity is a mean over directions, for the perfect lattice as it is at 0 K, whether or not that survives to this temperature.", "The force constants were fitted to the forces in 100 randomly displaced supercells, without the long-range forces of Born charges, for which the crystal's gap in r²SCAN+rVV10 is too narrow.", "The strongest bonds set the cubic forces' share, which says little of a loosely held atom.", "The carriers' medians are weighted by the heat that each mode carries, and that of the free path needn't be the product of the other two. These medians follow whichever modes still carry the heat, so more scattering can raise them.", "The carriers' speed along a direction is only its part that way, and the figures that name no direction are of the mean.", "Branches are counted from the lowest at each wavevector.", "The phonons' mesh has 450 wavevectors, and a listed mode's share of the heat is that of all its equivalent wavevectors together. The modes nearest Γ also stand for the longer waves that the mesh misses, so their shares, and those of the lowest frequencies, depend on the mesh. The four-phonon rates are sampled at random, so the lifetime and share of a mode that is scattered mostly that way can be far off.", "Tunnelling between branches is in the conductivity, and is left out of the shares of the heat and of the medians.", "An element's sites are numbered in the order in which the structure lists them.", "Wavevectors q are in the reciprocal axes of the conventional cell."], "caution": "Some of these results are doubtful; see the notes after them.", "structure": {"cell": {"a": 16.617, "b": 4.233, "c": 11.965, "beta": 126.43}, "sites": [["Ba", "4i", 0.1103, 0, 0.4504], ["Ba", "4i", 0.2297, 0, 0.8331], ["Zn", "4i", 0.0845, 0, 0.1393], ["Zn", "4i", 0.464, 0, 0.1814], ["P", "4i", 0.1006, 0, 0.949], ["P", "4i", 0.361, 0, 0.7257], ["P", "4i", 0.4372, 0, 0.3856]], "relaxed_in": "r²SCAN+rVV10", "starting_structure": "a calculated one, made by putting other elements into a structure from the Materials Project or the Crystallography Open Database and relaxing it with the learned potential PET-OMat"}, "values": {"conductivity_W_per_m_K": 1.3, "conductivity_by_axis_W_per_m_K": {"a": 1.1, "b": 1.9, "c": 0.86}, "principal_conductivities_W_per_m_K": [0.84, 1.2, 1.9], "isotopically_pure_conductivity_W_per_m_K": 1.3, "conductivity_in_100_nm_grains_W_per_m_K": 1.0, "conductivity_by_axis_within_one_100_nm_grain_W_per_m_K": {"a": 0.85, "b": 1.6, "c": 0.7}, "frequency_below_which_heat_is_carried_in_100_nm_grains_cm-1": {"50%": 49, "90%": 151}, "percent_of_heat_by_the_lowest_three_branches_in_100_nm_grains": 55, "lattice_thermal_diffusivity_mm2_per_s": 0.82, "isochoric_heat_capacity_MJ_per_m3_K": 1.61, "heat_carriers": {"median_free_path_nm": 17, "median_speed_km_per_s": 2.3, "median_lifetime_ps": 7.0, "percent_of_heat_capacity_that_carries_half_the_heat": 0.7}, "heat_carriers_along_the_best_direction": {"median_speed_km_per_s": 1.7, "median_lifetime_ps": 4.8, "percent_of_heat_capacity_that_carries_half_the_heat": 1.2}, "heat_carriers_along_the_worst_direction": {"median_speed_km_per_s": 1.7, "median_lifetime_ps": 7.1, "percent_of_heat_capacity_that_carries_half_the_heat": 0.26}, "frequency_below_which_heat_is_carried_cm-1": {"50%": 39, "90%": 130}, "percent_of_heat_by_frequency_cm-1": {"0 to 20": 9, "20 to 40": 43, "40 to 60": 14, "60 to 80": 10, "80 to 100": 9, "100 to 120": 4, "120 to 140": 3, "140 to 160": 2, "160 to 180": 1, "180 to 200": 1, "over 200": 4}, "percent_of_heat_by_branch": {"1": 22, "2": 27, "3": 17, "4": 2, "5": 1, "6": 3, "7 to 42": 29}, "modes_that_carry_the_most_heat": [{"branch": 3, "at": "q = (0, 1/15, 0)", "equivalent_wavevectors": 2, "frequency_cm-1": 24, "speed_km_per_s": 4.5, "lifetime_ps": 32, "percent_of_heat": 4.4}, {"branch": 3, "at": "q = (1/3, 0, 0)", "equivalent_wavevectors": 2, "frequency_cm-1": 38, "speed_km_per_s": 4.3, "lifetime_ps": 21, "percent_of_heat": 3.6}, {"branch": 1, "at": "q = (1/3, 1/15, 0)", "equivalent_wavevectors": 4, "frequency_cm-1": 24, "speed_km_per_s": 2.4, "lifetime_ps": 38, "percent_of_heat": 3.3}, {"branch": 2, "at": "q = (0, 0, 1/5)", "equivalent_wavevectors": 2, "frequency_cm-1": 20, "speed_km_per_s": 2.8, "lifetime_ps": 35, "percent_of_heat": 2.6}, {"branch": 1, "at": "q = (0, 1/15, 0)", "equivalent_wavevectors": 2, "frequency_cm-1": 13, "speed_km_per_s": 2.5, "lifetime_ps": 60, "percent_of_heat": 2.6}, {"branch": 2, "at": "q = (0, 1/15, 0)", "equivalent_wavevectors": 2, "frequency_cm-1": 16, "speed_km_per_s": 3.0, "lifetime_ps": 42, "percent_of_heat": 2.5}, {"branch": 2, "at": "q = (0, 1/15, 1/5)", "equivalent_wavevectors": 4, "frequency_cm-1": 22, "speed_km_per_s": 2.4, "lifetime_ps": 29, "percent_of_heat": 2.4}, {"branch": 2, "at": "q = (1/3, 0, 0)", "equivalent_wavevectors": 2, "frequency_cm-1": 23, "speed_km_per_s": 2.8, "lifetime_ps": 32, "percent_of_heat": 2.3}], "heat_capacity_weighted_anharmonic_linewidth_percent_of_frequency": 4.2, "cubic_forces_at_classical_thermal_displacements_percent_of_harmonic": 21, "four_phonon_percent_of_heat_carrying_phonons_scattering": 21, "tunnelling_percent_of_conductivity": 13}, "ground_state": {"method": "r²SCAN+rVV10", "program": "dft", "energy_above_hull_meV_per_atom": 29, "magnetic_order": "none"}, "notes_on_the_results": {"notes": ["The direction of the lowest principal value lies 12° from c.", "The conductivity would be 34% higher without four-phonon scattering, and 1% lower in the relaxation-time approximation.", "Our own correction for the longest sound waves, which phono3py's mesh samples poorly, gives 13% of the conductivity.", "The grains' walls are taken to scatter every phonon. The conductivity in grains includes 0.17 W/(m K) of tunnelling, which was calculated again with the walls' scattering added to the modes' widths. The values by axis within one grain include tunnelling.", "Tunnelling isn't calculated again for the mean values without four-phonon scattering and with one isotope of each element, but is held at 0.17 W/(m K).", "By the fitted force constants, the lowest optical mode at Γ is 53 cm⁻¹, moving the atoms mostly along a, with 59% of its kinetic energy on Ba (53% on Ba1) and 34% on Zn (20% on Zn2 and 14% on Zn1); and the lowest mode of the waves that double the cell, at q = (0, 0, 1/2), is 35 cm⁻¹, moving the atoms mostly along a, with 48% of its kinetic energy on Zn (25% on Zn2 and 23% on Zn1), 39% on Ba (39% on Ba2) and 13% on P. Under 40 cm⁻¹ the fit can be off by tens of cm⁻¹, and can hide a weak instability. A mode can be low because its atoms are heavy, so these shares needn't show which atom is held most loosely.", "At 300 K its phonons are strongly damped. Heat then also shifts their frequencies, which is left out, and can change the value by a third or more.", "A separate calculation of its harmonic spectrum, by frozen waves, found no imaginary mode at its own wavevectors.", "The remaining notes are on the crystal's structure and ground state.", "In r²SCAN+rVV10, a gap as narrow as this crystal's is often half the real one, or less."]}, "run_times": {"this_property": ["Drawing of randomly displaced supercells: 2 s on 4 vCPUs (AMD EPYC).", "r²SCAN+rVV10 single point, 104 runs: from 10 s (56 atoms, 12 k-points) to 86 s (70 atoms, 18 k-points) on 16 vCPUs, summing to 55 min.", "phono3py and FourPhonon, phonon Boltzmann transport with three-phonon scattering and randomly sampled four-phonon processes, after a fit of force constants to given forces (14 atoms, 450 three-phonon q-points): 4.1 min on 16 vCPUs (AMD EPYC).", "Together these used 16 vCPU-hours."]}}